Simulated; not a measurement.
{"material": "amorphous Si₈₀Al₂₀ oxynitride with 80% N", "nominal_atomic_percent": {"Al": 8.48, "N": 46.06, "O": 11.52, "Si": 33.94}, "how_its_cells_were_made": "The learned potential PET-MAD-S 1.6 cooled 6 melts of about 99 atoms (starting temperature 3900 to 4200 K) at 87 to 92 K/ps, with its pressure corrected to DFT's, to 45% of their starting temperature, and then to 300 K in a few ps. VASP, in r²SCAN+rVV10 without spin, then relaxed each glass's atoms and volume at 0 K. Springs kept the hot anions from pairing. So fast a quench leaves more disorder than a real glass has, and the composition may really crystallise or unmix.", "cell": "Number 3 of 6. One cell's values scatter about the glass's.", "atoms_in_the_cell": {"Al": 8, "N": 46, "O": 11, "Si": 34}, "structure": {"method": "A learned potential's quench, last relaxed in r²SCAN+rVV10 by our DFT code.", "cubic_cell_side_angstrom": 10.192, "positions_angstrom": {"Al": [[0.7, 4.7, 6.09], [1.78, 8.57, 1.82], [2.01, 2.45, 0.38], [4.49, 2.14, 9.17], [7.62, 4.72, 4.31], [5.36, 3.47, 6.2], [0.29, 5.45, 1.57], [4.04, 7.29, 1.57]], "N": [[1.05, 9.38, 9.97], [6.44, 1.49, 9.1], [4.61, 9.4, 3.63], [2.74, 4.07, 9.88], [3.15, 8.91, 8.25], [6.39, 4.53, 2.87], [2.62, 9.01, 5.52], [8.27, 8.4, 2.41], [7.99, 3.32, 0.68], [1.44, 5.2, 2.91], [3.59, 3.83, 6.09], [1.75, 6.58, 8.85], [1.87, 10.02, 2.89], [3.16, 1.17, 9.93], [0.04, 7.32, 4.24], [1.89, 5.92, 5.48], [8.5, 8.42, 6.46], [9.25, 5.52, 6.33], [8.9, 5.31, 2.6], [4.77, 1.96, 7.23], [2.1, 1.24, 7.17], [1.07, 3.88, 7.67], [3.25, 1.4, 4.71], [9.61, 0.51, 1.51], [1.33, 2.49, 2.13], [8.18, 2.92, 4.73], [7.09, 0.58, 3.23], [3.32, 8.66, 0.78], [5.34, 3.76, 9.69], [3.6, 3.7, 3.31], [5.96, 7.88, 5.64], [9.33, 7.45, 8.94], [0.5, 7.25, 1.29], [6.22, 9.47, 7.97], [0.25, 2.0, 9.44], [5.68, 7.47, 2.45], [4.16, 6.35, 7.1], [4.48, 6.09, 4.37], [0.12, 4.72, 10.11], [7.02, 6.35, 7.97], [9.73, 0.81, 3.95], [7.38, 6.14, 0.65], [8.64, 10.04, 9.05], [6.54, 4.86, 6.08], [6.92, 0.6, 5.98], [8.11, 3.73, 8.4]], "O": [[4.21, 5.47, 1.55], [5.65, 2.5, 4.63], [4.75, 1.49, 2.34], [9.79, 1.88, 6.61], [4.29, 6.49, 9.64], [0.79, 3.27, 4.74], [2.66, 7.44, 3.0], [0.58, 9.27, 7.37], [7.91, 6.63, 4.42], [6.19, 10.08, 0.92], [6.98, 8.25, 10.06]], "Si": [[3.47, 5.51, 5.74], [9.32, 8.87, 7.91], [7.58, 4.74, 1.65], [3.25, 2.12, 6.27], [1.59, 6.56, 3.94], [1.46, 4.87, 9.04], [7.08, 1.62, 4.59], [7.77, 6.91, 9.37], [2.16, 9.6, 6.96], [0.69, 0.97, 2.64], [3.0, 9.91, 4.2], [7.89, 4.99, 7.26], [0.78, 2.19, 7.71], [6.91, 9.95, 9.54], [6.09, 0.91, 7.46], [5.14, 7.78, 4.11], [6.91, 9.08, 6.4], [1.84, 3.65, 3.26], [7.0, 7.66, 1.48], [0.61, 7.6, 9.83], [2.82, 9.69, 9.78], [4.19, 4.9, 10.15], [9.31, 3.46, 9.71], [5.83, 6.47, 6.7], [5.6, 0.09, 2.45], [3.33, 7.19, 8.4], [9.68, 2.16, 5.0], [4.76, 4.96, 3.07], [9.94, 0.34, 10.05], [8.61, 10.15, 2.78], [9.01, 7.0, 3.09], [4.27, 2.23, 3.67], [6.89, 3.12, 9.55], [9.1, 7.06, 5.55]]}}, "density": {"method": "The volume that VASP's r²SCAN+rVV10 gave after the learned potential's quench.", "known_error": "It was 4% from the measured density (root mean square) in 45 oxide glasses and dense films.", "g_per_cm3": 3.12}, "thermal_conductivity": {"method": "Calculated by the harmonic theory of Allen and Feldman, in r²SCAN+rVV10 without spin, by our plane-wave PAW DFT code. That relaxed the cell's atoms again at its volume, to 0.003 eV/Å, and found its force constants by perturbation theory, at 500 eV and Γ. They were interpolated to 4×4×4 wavevectors, with the long-ranged forces of the Born charges. A mode's diffusivity sums its couplings to the others by the heat flux, and we gave that sum's delta function a Gaussian's standard deviation of 1.8 meV, which is four spacings of the lower half of the modes. The modes have Bose–Einstein statistics, and the structure is frozen at every temperature. Anharmonicity, the long free paths of sound waves, any electrons' heat and a film's interfaces are left out.", "known_error": "It usually reads low, and it failed its check on films. For about 55 bulk oxide glasses at room temperature, it gave a median 0.8 of the measured value, and 0.65 to 1.1 for eight in ten. About a quarter of those were measured as diffusivities, which we multiplied by our own heat capacities. For 19 oxide and nitride films the median was 0.8 too, but that range was 0.5 to 1.6, and it predicted the changes between one laboratory's films no better than assuming none. In–Zn and In–Ga–Zn oxides read 0.45 to 0.75, and no oxide of Hf or Zr could be checked. Other temperatures are nearly unchecked, and the cold values can be much lower still, as Si₃N₄'s was at 100 K.", "cautions": ["Some of these results are doubtful; see the notes after them."], "at_300_k_w_per_m_k": 1.49, "along_x_y_and_z_at_300_k_w_per_m_k": [1.48, 1.49, 1.49], "by_temperature_w_per_m_k": {"100 K": 0.517, "150 K": 0.861, "200 K": 1.13, "250 K": 1.33, "300 K": 1.49, "400 K": 1.69, "500 K": 1.81, "600 K": 1.89}, "notes_on_the_results": {"cautions": ["In this cell, halving or doubling the Gaussian changes the value at 100 K by 15%."]}}, "dielectric_response": {"method": "Perturbation theory in r²SCAN+rVV10 by our DFT code, on a shifted 2×2×2 mesh, with the ions' part from the harmonic modes at Γ. One soft mode can dominate that part in a cell.", "known_error": "These weren't themselves checked against measurements. In 356 oxide cells both constants were a median 2% above those of a method in VASP, whose static constant erred by about 25% against measured oxides. That one was 1.6 to 1.8 times too high for five of nine films with much La or Zr, and only 0.4 to 0.6 of the four highest measured constants, those of Nb₂O₅, SrTa₂O₆, LaLuO₃ and a bismuth borate.", "electronic_dielectric_constant": 3.95, "static_dielectric_constant": 10.3, "mean_born_charges_e": {"Al": 2.78, "N": -2.43, "O": -2.11, "Si": 3.32}}, "run_times": ["r²SCAN+rVV10 relaxation, perturbation theory with a field and Allen–Feldman sums in our DFT code (99 atoms): 313 s on 16 vCPUs (AMD EPYC)."]}